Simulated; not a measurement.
{"subject": "Diffusion of one Rh adatom on Rh(111) with In in a quarter of its top layer", "series": ["Rh adatoms on Rh(111), with a solute in a quarter of its top layer, in which the solute changes"], "substrate": "The cell has In₄Rh₆₀ and one adatom, in 10.69 × 10.69 Å at 60°, and is 22.1 Å high. It was cut from the fcc crystal (a = 3.780 Å in PBEsol), with close-packed rows along x, and its lowest 32 atoms are held. The added element's arrangement is a chosen model, p(2×2), and wasn't compared with others, such as mixed, clustered or misfitted ones. The clean slab was relaxed in each semilocal method, also from one random shake, which found nothing lower by over 0.02 eV. No other reconstruction was tried, whatever the real face does.", "method": {"PBEsol": "Plane-wave PAW in the DFT code, with a cutoff of 420 eV (the middle of a smooth one), 3 × 3 k-points centred on Γ, Gaussian smearing of 0.15 eV extrapolated to zero, and a dipole correction. Sites and saddles were run without spin, unless a test of each found a lower magnetic state. Each site and saddle is converged to 0.03 eV/Å on DFT's own forces, and each saddle's DFT curvature along its path is negative or nearly zero, unless a doubt says otherwise. Forces had an SCF tolerance of 1e-6 eV an atom, which is looser than the default. Each energy had the default, and the program's search for lower electronic states. In a magnetic slab that search keeps the order of the slab's moments.", "r²SCAN+rVV10": "Converged in the same way at its own lattice constant (+0.2%), with a cutoff of 450 eV. Its points began at PBEsol's, and it had no search of its own for other sites or paths.", "RPBE": "Converged in the same way at its own lattice constant (+1.9%), with a cutoff of 420 eV. Its points began at PBEsol's, and it had no search of its own for other sites or paths.", "search": "The learned potential PET-MAD-S v1.6.0, corrected to this case's 21 PBEsol points, proposed the structures. From 9 unlike places it found 2 sites and traced 1 path between sites, and 5 exchanges with one surface atom, of which DFT followed the lowest if it came within about 0.6 eV of the hops. Every energy here is DFT's, but which sites a saddle joins, and the stability of each point in other directions, rest on that corrected potential. An exchange that DFT didn't follow can still end far below the adatom's lowest site.", "left_out": "The energies have no zero-point or thermal part, and no spin–orbit coupling. The cell is neutral, and the surface has no defects but those named."}, "known_errors": ["No measurement on a strained, capped, alloyed or partly covered metal was compared. Against 87 measured barriers on flat faces, mostly of metals, r²SCAN+rVV10's median error is 26% (0.08 eV), more often too high than too low, which misses our mark of 20%. Between cases that share an adatom or a substrate and differ by over 0.1 eV, it has the right order in 169 of 186 pairs, with a mean error of 47% of the mean difference. The measurements have errors too, and those of different laboratories sometimes differ severalfold. On the 67 that all three have, the median errors are 25% in r²SCAN+rVV10, 26% in PBEsol and 19% in RPBE.", "Against 26 measured adsorption energies of metal atoms, nearly all on metals, r²SCAN+rVV10's median error is 26% (0.53 eV; always guessing the measured median gives 15%), and it binds too strongly in 21. That misses our mark of 10%.", "A harder search from other starts, begun on another potential, was made for 24 random cases of this sort. It changed none of 31 barriers by over 0.03 eV, and 2 more had a value in only one of the searches. Rearranged structures are only met by chance, and it met one over 0.1 eV below the usual search's lowest in 1 of those cases. In one its lowest site was 1.6 eV (20%) higher.", "In 15 random cases on flat metals, two more layers with a finer k-mesh and more vacuum changed barriers by a mean of 0.01 eV (2% of their mean size) and at most 0.03 eV, and adsorption energies by a mean of 0.04 eV (1% or less of their mean size) and at most 0.14 eV. In 1 case the larger cell gave no barrier. In one more the two cells' lowest sites were unlike structures, 2.8 eV apart.", "In 11 random cases on flat metals, a wider cell changed barriers by a mean of 0.01 eV (3% of their mean size) and at most 0.07 eV, and adsorption energies by a mean of 0.04 eV (1% of their mean size) and at most 0.11 eV. In one more the two cells' lowest sites were unlike structures, 1.1 eV apart."], "meanings": "An adsorption energy is from the clean slab and the free atom, and is negative where the atom binds. A barrier for hopping is the highest saddle on the lowest route that was found from the adatom's lowest site to a copy of it, less that site's energy. A structure counts as rearranged, and not as a site, if an atom of the slab has left its place, or if the adatom lies over 2 Å below where it would touch the slab from above (by covalent radii).", "doubts": ["Some of these results are doubtful; see the notes after them."], "energies_eV": {"barrier for hopping, in the easiest direction": {"PBEsol": 0.681, "r²SCAN+rVV10": 0.643, "RPBE": 0.574}, "adsorption energy": {"PBEsol": -5.004, "r²SCAN+rVV10": -4.227, "RPBE": -3.701}}, "agreement_between_methods": ["The barrier for hopping spans 0.107 eV among these 3 methods, or 17% of their mean size.", "The adsorption energy spans 1.303 eV among these 3 methods, or 30% of their mean size.", "They agree on the sign of each energy that more than one of them gives."], "rates_per_second": {"about": "At 25, 100, 250 and 400 °C, for crossing one copy of that saddle from the site that its barrier counts from, by transition-state theory with no tunnelling or recrossing. Every method takes PBEsol's prefactors, which treat the adatom alone, on a held slab, as a quantum harmonic oscillator. The prefactors haven't been checked against measurements, and an error of 0.1 eV in a barrier changes a rate 49-fold at 25 °C and 5.6-fold at 400 °C.", "hopping, in the easiest direction": {"prefactor": "1.4e12, 1.4e12, 1.4e12, 1.4e12 (from vibrations of 2.3, 2.3 and 5.8 THz at the site, and 3.6 and 6.0 THz across the saddle)", "PBEsol": "4.3e0, 8.9e2, 3.9e5, 1.1e7", "r²SCAN+rVV10": "1.9e1, 2.9e3, 9.0e5, 2.2e7", "RPBE": "2.8e2, 2.5e4, 4.2e6, 7.1e7", "fastest_over_slowest": "64, 28, 11, 6.3"}}, "routes_in_PBEsol": {"barrier for hopping, in the easiest direction": "Routes of this height span the whole plane. On the corrected potential one of them has 2 moves, of 3.1 and 3.1 Å, and advances by (-2.7, 4.6) Å."}, "sites_and_saddles_in_PBEsol": {"lowest site": {"place": "an fcc hollow (above no atom of the second layer)", "nearest_neighbours_A": "3 Rh at 2.49", "height_over_the_clean_slab's_outermost_atom_A": 1.46, "most_displaced_atom_of_the_slab": "In, by 0.04 Å", "adatom's_Bader_charge_e": -0.09, "adatom's_Hirshfeld_moment_muB": 0.0, "change_in_the_work_function_eV": -0.33, "atoms_around_the_adatom_A": "Rh 0.00 0.00 0.00; Rh 1.35 -0.78 -1.93; Rh 0.00 1.57 -1.93; Rh -1.36 -0.78 -1.93; In 2.68 1.55 -1.41; In 0.00 -3.09 -1.41; In -2.68 1.55 -1.42"}, "saddle of the hop": {"energy_over_the_lowest_site_eV": 0.681, "place": "0.6 Å from a bridge", "nearest_neighbours_A": "1 Rh at 2.32, 1 In at 2.55", "height_over_the_clean_slab's_outermost_atom_A": 1.54, "most_displaced_atom_of_the_slab": "In, by 0.20 Å", "adatom's_Bader_charge_e": -0.13, "adatom's_Hirshfeld_moment_muB": 0.0, "change_in_the_work_function_eV": -0.29, "adatom's_rough_share_of_the_motion_along_the_path": 0.95, "atoms_around_the_adatom_A": "Rh 0.00 0.00 0.00; Rh -0.39 0.75 -2.16; In 1.09 -1.78 -1.47; Rh -1.61 -1.56 -1.98; Rh 2.27 0.65 -1.99; Rh -3.02 0.71 -2.05; In -1.67 3.01 -1.48; Rh 0.99 3.05 -2.05"}, "other site 1": {"energy_over_the_lowest_site_eV": 0.139, "place": "an hcp hollow (above an atom of the second layer)", "nearest_neighbours_A": "1 Rh at 2.48, 2 Rh at 2.49", "height_over_the_clean_slab's_outermost_atom_A": 1.45, "most_displaced_atom_of_the_slab": "In, by 0.05 Å", "adatom's_Bader_charge_e": -0.09, "adatom's_Hirshfeld_moment_muB": 0.0, "change_in_the_work_function_eV": -0.34, "atoms_around_the_adatom_A": "Rh 0.00 0.00 0.00; Rh 1.35 0.78 -1.93; Rh -0.01 -1.56 -1.93; Rh -1.36 0.78 -1.93; In 2.67 -1.55 -1.40; In -0.01 3.09 -1.41; In -2.69 -1.55 -1.42; Rh -0.01 0.00 -4.13"}}, "clean_surface": {"work_function_eV": {"PBEsol": 4.84, "r²SCAN+rVV10": 4.85, "RPBE": 4.53}, "top_layer's_d_band_centre_from_the_Fermi_level_eV": {"PBEsol": {"Rh": -1.74}}, "largest_Hirshfeld_moment_of_an_atom_muB": {"PBEsol": 0.0, "r²SCAN+rVV10": 0.42, "RPBE": 0.0}}, "free_atom": {"moment_muB": {"PBEsol": 3.0, "r²SCAN+rVV10": 3.0, "RPBE": 3.0}}, "notes_on_the_results": {"doubts": ["The clean slab is magnetic in r²SCAN+rVV10 (up to 0.42 μB on an atom), but not in PBEsol and RPBE. That magnetism may be an error of the functional, which its values then carry."]}, "run_times": ["r²SCAN+rVV10 relaxation of a bulk metal in the DFT code (1 atoms): 9 s on 8 vCPUs (AMD EPYC).", "r²SCAN+rVV10 relaxation of a clean slab (64 atoms): 1,569 s on 16 vCPUs (AMD EPYC).", "PBEsol relaxation of a bulk metal in the DFT code (1 atoms): 8 s on 8 vCPUs (AMD EPYC).", "PBEsol relaxation of a clean slab, 2 runs (64 atoms): 101 to 264 s each on 16 vCPUs (AMD EPYC).", "search for sites and paths on the learned potential PET-MAD-S v1.6.0 (65 atoms): 340 s on 8 vCPUs (AMD EPYC).", "PBEsol single points that steer the search in the DFT code, 8 runs (65 atoms): 80 to 219 s each on 16 vCPUs (AMD EPYC).", "search for sites and paths on the learned potential PET-MAD-S v1.6.0, corrected to the DFT points so far, 2 runs (65 atoms): 265 to 485 s each on 8 vCPUs (AMD EPYC).", "PBEsol points that settle a minimum, and its search for lower states, in the DFT code, 2 runs (65 atoms): 314 to 333 s each on 16 vCPUs (AMD EPYC).", "PBEsol points that settle a saddle, and its search for lower states, in the DFT code (65 atoms): 364 s on 16 vCPUs (AMD EPYC).", "PBEsol single point of a clean slab, with the search for lower states, in the DFT code (64 atoms): 268 s on 16 vCPUs (AMD EPYC).", "PBEsol states of a free atom in the DFT code (1 atoms): 15 s on 8 vCPUs (AMD EPYC).", "PBEsol single points for the adatom's vibrations in the DFT code, 2 runs (65 atoms): 191 to 196 s each on 16 vCPUs (AMD EPYC).", "r²SCAN+rVV10 single point of a clean slab, with the search for lower states, in the DFT code (64 atoms): 617 s on 16 vCPUs (AMD EPYC).", "r²SCAN+rVV10 states of a free atom in the DFT code (1 atoms): 35 s on 8 vCPUs (AMD EPYC).", "r²SCAN+rVV10 points that settle a minimum, and its search for lower states, in the DFT code, 2 runs (65 atoms): 644 to 707 s each on 16 vCPUs (AMD EPYC).", "r²SCAN+rVV10 points that settle a saddle, and its search for lower states, in the DFT code (65 atoms): 786 s on 16 vCPUs (AMD EPYC).", "RPBE relaxation of a bulk metal in the DFT code (1 atoms): 8 s on 8 vCPUs (AMD EPYC).", "RPBE relaxation of a clean slab, 2 runs (64 atoms): 108 to 367 s each on 16 vCPUs (AMD EPYC).", "RPBE single point of a clean slab, with the search for lower states, in the DFT code (64 atoms): 411 s on 16 vCPUs (AMD EPYC).", "RPBE states of a free atom in the DFT code (1 atoms): 13 s on 8 vCPUs (AMD EPYC).", "RPBE points that settle a minimum, and its search for lower states, in the DFT code, 2 runs (65 atoms): 408 to 509 s each on 16 vCPUs (AMD EPYC).", "RPBE points that settle a saddle, and its search for lower states, in the DFT code (65 atoms): 444 s on 16 vCPUs (AMD EPYC)."]}